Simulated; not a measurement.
{"formula": "FeUO4", "space_group": "Pca2_1", "property": "magnetic ordering temperature, exchange couplings and magnons", "method": {"name": "r²SCAN+U (U = 2.5 eV on Fe and 1 eV on uranium) fit to collinear orders' energies, with a classical Monte Carlo", "program": "The DFT code and UppASD 6.0.2", "known_error": "On oxides and fluorides with a U it was mostly too low, and came within a quarter of the measured ordering temperature for 7 of 9 in our first test but only 1 of 11 in a second, where it gave 0.1 to 2 times the measured one, and it was far too high for a ferromagnetic iodide."}, "notes": ["The couplings are from the energies of collinear orders, with the relaxed crystal held. 16 runs were made, in cells of up to 96 atoms. The k-meshes have 27 to 36 points.", "The magnons are from linear spin-wave theory without anisotropy.", "The Curie–Weiss temperature is much rougher than an ordering temperature, and can have the wrong sign where couplings compete.", "A coupling's neighbours are the number of such pairs that an atom of its first site has, on average.", "With the same couplings, quantum spins S would have mean-field and Curie–Weiss temperatures (S + 1)/S times as large as these classical ones.", "With a U the couplings and magnons may still be too strong. Classical spins order too low, which can hide that in the temperature.", "The values leave out spin–orbit coupling.", "The remaining notes are on the crystal's structure and ground state.", "A real form can lie above another if it is made at high pressure or temperature. DFT can also misrank two forms, as r²SCAN puts rutile above anatase, and hcp Co above bcc.", "In our tests on oxides, the gap in r²SCAN with a U missed measured ones by 0.5 eV on average, and was about as often too wide as too narrow.", "With spin–orbit coupling a gap in r²SCAN+U is usually too narrow, so it needn't be nearer the real one than the gap without.", "r²SCAN+U can choose the wrong magnetic order, or give one to a crystal that really has none.", "With a U, an order of the d orbitals can distort a crystal far more than it really does."], "caution": "Some of these results are doubtful; see the notes after them.", "structure": {"cell": {"a": 11.923, "b": 4.888, "c": 5.258}, "sites": [["Fe", "4a", 0.1922, 0.2486, 0], ["U", "4a", 0.0759, 0.75, 0.4927], ["O", "4a", 0.0509, 0.4681, 0.8379], ["O", "4a", 0.0578, 0.0291, 0.1477], ["O", "4a", 0.1843, 0.9921, 0.6598], ["O", "4a", 0.1902, 0.4926, 0.3416]], "relaxed_in": "r²SCAN+U (U = 2.5 eV on Fe and 1 eV on uranium)", "starting_structure": "a measured one from the Crystallography Open Database"}, "values": {"neel_temperature_K": 20, "mean_field_temperature_K": 57, "curie_weiss_temperature_K": 41, "model_keeps_the_order": true, "magnon_bandwidth_meV": 14, "fastest_magnon_speed_km_per_s": 1.0, "slowest_magnon_speed_km_per_s": 0.18, "mean_spins_with_what_they_induce_μB": {"Fe": 4.0}, "chief_couplings": [{"pair": "Fe–Fe", "distance_Å": 2.97, "neighbours": 2, "spins": "parallel", "J_meV": 6.45}, {"pair": "Fe–Fe", "distance_Å": 4.89, "neighbours": 2, "spins": "opposed", "J_meV": -0.74}, {"pair": "Fe–Fe", "distance_Å": 5.72, "neighbours": 2, "spins": "opposed", "J_meV": -0.25}, {"pair": "Fe–Fe", "distance_Å": 5.72, "neighbours": 2, "spins": "opposed", "J_meV": -0.14}, {"pair": "Fe–Fe", "distance_Å": 5.82, "neighbours": 4, "spins": "half opposed", "J_meV": -0.31}, {"pair": "Fe–Fe", "distance_Å": 6.44, "neighbours": 4, "spins": "half opposed", "J_meV": 0.22}, {"pair": "Fe–Fe", "distance_Å": 7.18, "neighbours": 2, "spins": "opposed", "J_meV": 0.19}]}, "measured": ["Measured on FeUO4 (orthorhombic, Pbcn): Néel temperature 55 K.", "Measured on FeUO4 (Pbcn): Néel temperature 54 K (second transition to ferromagnetic state near 42 K, magnetic measurements)."], "ground_state": {"method": "r²SCAN+U", "program": "dft", "energy_above_hull_meV_per_atom": 114, "magnetic_order": "antiferromagnetic"}, "notes_on_the_results": {"notes": ["They are fitted to E = −Σ J e·e over pairs of unit vectors, so a positive J favours parallel spins. There are 10 couplings, out to 7.2 Å, which take in those of longer bonds. Of the couplings, 1 is too small to tell from none, and taken as none. The fit misses the energies by 0.05 meV per spin, where those energies span 15 meV per spin.", "All of one atom's couplings add up to: Fe +14.8 meV. In such a sum each counts as positive where it favours this order. In the model, parallel spins lie 2.1 meV per spin above this order, with the structure held.", "In the model this order is stable against every small turn, so no spiral, canting or other order lies lower.", "In one direction its order has next to no stiffness, since its layers or chains are hardly coupled or since couplings cancel, and a lone layer or chain of such spins never quite orders. So the Monte Carlo's figure is only an estimate: the temperature at which the order spreads across the finite sample that was simulated, or across one of its layers. Whether and where the real crystal orders would depend on its anisotropy and on quantum fluctuations, which are left out.", "The remaining notes are on the crystal's structure and ground state.", "The crystal's relaxation began in space group Pbcn with 24 atoms in the primitive cell, and didn't keep that symmetry.", "Another structure of this formula, a measured one (COD 1008066) in space group Pbcn, lies 111 meV per atom below the crystal.", "The ground state's band edges weren't searched for again with spin–orbit coupling, so its gap with that may be too wide."]}, "run_times": {"this_property": ["r²SCAN+U single point, 16 runs (spin-polarised): from 3.1 min (48 atoms, 36 k-points) to 39 min (96 atoms, 3×3×3 k-mesh) on 16 vCPUs (AMD EPYC), summing to 4.3 h.", "UppASD, classical Heisenberg Monte Carlo temperature scan with the model's ground state and spin waves (8 spins and 72 couplings per cell, supercells of some thousands of spins): 65 s on 16 vCPUs (AMD EPYC).", "Together these used 69 vCPU-hours."]}}